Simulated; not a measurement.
{"formula": "MnZr(BO3)2", "space_group": "R-3", "property": "relaxed structure and formation energy", "method": {"name": "r²SCAN+U (U = 1.7 eV on Mn)", "program": "dft", "known_error": "On oxides and halides with a U in our tests, it missed measured formation enthalpies by 0.03 eV per atom and volumes by 1% on average. Its competing phases and elements may have used any of our builds. Put on one zero, their energies agreed within 0.13 meV per atom in nine of ten, but about one magnetic run in fifty ended in another state."}, "notes": ["A learned potential took the relaxation's first steps, and DFT finished it. No distortion of lower symmetry was looked for, except any that an order of spins or orbitals brings, so the crystal may be unstable against one.", "The hull is built from a list of measured and predicted phases of these elements, in the same method. Most of those were relaxed by a learned potential and then loosely by DFT, which in a few left the potential's cell as it was.", "The energies of the metals with a U, and of O₂, F₂ and Cl₂, each have a shift that is fitted to measured formation enthalpies.", "Our list of phases has no other structure of this formula, so none was compared.", "Its gap is called direct or indirect in the zone of the magnetic cell, which is twice as large as the crystal's primitive cell and folds its bands.", "In our tests on oxides of divalent Mn or Ni, the gap in r²SCAN with a U was mostly too narrow, by up to 1.8 eV.", "r²SCAN+U can choose the wrong magnetic order, or give one to a crystal that really has none."], "structure": {"cell": {"a": 4.829, "c": 15.471}, "sites": [["Mn", "3a", 0, 0, 0], ["Zr", "3b", 0, 0, 0.5], ["B", "6c", 0, 0, 0.2487], ["O", "18f", 0.0137, 0.2917, 0.2478]], "relaxed_in": "r²SCAN+U (U = 1.7 eV on Mn)", "before_relaxation": {"source": "a calculated one from the Open Quantum Materials Database", "space_group": "R-3", "cell": {"a": 4.831, "c": 15.271}, "sites": [["Mn", "3a", 0, 0, 0], ["Zr", "3b", 0, 0, 0.5], ["B", "6c", 0, 0, 0.2496], ["O", "18f", 0.0099, 0.2907, 0.2488]]}}, "values": {"formation_energy_eV_per_atom": -2.915, "energy_above_hull_meV_per_atom": 9, "band_gap_eV": 3.69, "gap_is_direct": true, "least_direct_gap_eV": 3.69, "density_g_per_cm3": 4.21, "volume_Å3_per_atom": 10.42, "magnetic_order": "antiferromagnetic", "kind_of_order_is_decided_in_this_method": true, "net_moment_μB_per_formula_unit": 0.0, "dimensions_of_bonding": 3, "is_polar": false, "nearest_neighbours_Å": {"B–O": 1.38, "Zr–O": 2.11, "Mn–O": 2.22}, "neighbours": {"Mn": "6 O at 2.22 Å [MnO₆ octahedron]", "Zr": "6 O at 2.11 Å [ZrO₆ octahedron]", "B": "3 O at 1.38 Å", "O": "1 B at 1.38 Å, 1 Zr at 2.11 Å and 1 Mn at 2.22 Å"}, "shortest_distances_of_other_pairs_Å": {"Mn–Zr": 3.8}, "lowest_mixture_of_other_formulas": [{"formula": "Mn4B6O13", "space_group": "I-43m", "share_of_atoms": 0.46, "formation_energy_eV_per_atom": -2.493, "structure_is_by_analogy": true}, {"formula": "ZrO2", "space_group": "P2_1/c", "share_of_atoms": 0.3, "formation_energy_eV_per_atom": -3.841, "structure_is_from": "the Materials Project"}, {"formula": "MnB4O7", "space_group": "Pbca", "share_of_atoms": 0.24, "formation_energy_eV_per_atom": -2.604, "structure_is_from": "the Materials Project"}], "energy_above_that_mixture_meV_per_atom": 9}, "notes_on_the_results": {"notes": ["The lowest orders that were compared lie within 1 meV per magnetic atom of each other, so in this method the crystal would order only below about 10 K, if at all, unless other pairs of spins couple more strongly.", "Through its 6 O, Mn shares corners with 6 Zr and 6 B. Through its 6 O, Zr shares corners with 6 Mn and 6 B. Through its 3 O, B shares corners with 3 Mn and 3 Zr.", "The formation energy is relative to Mn's fitted energy, ω-Zr (not its usual form), α-rhombohedral B and O₂'s fitted energy.", "Occupations of the d shells' natural orbitals, out of 1 for each spin, with U = 1.7 eV on Mn: Mn, majority 1.00 × 3, 0.99 × 2 and minority 0.08 × 2, 0.02 × 2, 0.01."]}, "run_times": {"relaxation_and_ground_state": ["The learned potential PET-OMat, first guess at the structure, which DFT may not use (10 atoms): 10 s on 4 vCPUs (AMD EPYC).", "r²SCAN+U single point, 5 runs (spin-polarised): from 6 s (10 atoms, 108 k-points, light settings) to 8 s (20 atoms, 49 k-points, light settings) on 4 vCPUs (AMD EPYC), summing to 36 s.", "r²SCAN+U single point, 5 runs (spin-polarised): from 8 s (10 atoms, 432 k-points) to 23 s (20 atoms, 256 k-points) on 16 vCPUs (AMD EPYC), summing to 57 s.", "r²SCAN+U relaxation (10 atoms, 98 k-points, spin-polarised, 5 steps): 11 s on 16 vCPUs (AMD EPYC).", "r²SCAN+U single point with band energies, 3 runs (20 atoms, 256 k-points, spin-polarised): from 21 s (bands at 15 k-points) to 44 s (bands at 186 k-points) on 16 vCPUs (AMD EPYC), summing to 98 s.", "Together these used 47 vCPU-minutes."]}}